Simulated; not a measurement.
{"formula": "Y8Zn2Ga", "space_group": "C2/m", "property": "orbital make-up of the electronic states", "method": {"name": "r²SCAN, with Löwdin's projections of the states", "program": "our DFT code", "known_error": "In our tests on 61 crystals, our DFT code and VASP agreed within 0.05 eV on a centre and 1 point on a share nine times in ten, but another choice of orbitals often changes a share by 10 to 60% of itself, and typically moves a centre by 0.1 eV, or by 0.3 for an early metal's d and 0.7 for a metal's p."}, "notes": ["Our DFT code projects the states on free atoms' orbitals, made orthogonal by Löwdin's method, and our own script averages over energy, so counts and shares are approximate.", "A shell's centre is the mean energy of the middle 80% of its filled states, over all its element's atoms, and its marks are the means around their 10% and 90% points. Its count includes its share of the bonds, so a formally empty shell has one too.", "In our tests against measurement (in arXiv:1505.05245 and arXiv:2007.11150), r²SCAN put the d states of Zn and Cd 1.6 to 3.2 eV too high.", "Energies are from the Fermi level, and states are counted down to −17 eV. A shell may have gaps between its marks, so its centre is a mean and needn't be a level. Weight in a distant band can pull a mark far out, and the centre too.", "Densities of states are of both spins, and are converged to about 5%, except beside narrow peaks and in dips. Those at the Fermi level are averaged over about 0.1 eV, so beside a steep edge they take in its tail.", "The rest of the states lies in shells that aren't named, such as most elements' outer s, or in no orbital, as between the atoms. Most metals' empty p shells aren't projected on, so their neighbours' counts and shares take in part of that weight.", "The d shell of Y is wide enough to take in part of the neighbours' states, so its weight in the filled states and at the Fermi level can be too high."], "caution": "The crystal's structure or ground state is in some doubt; see the notes after the results.", "values": {"filled_shells": {"Y 4d": {"electrons_per_atom": 2.2, "centre_eV": -1.31, "lower_mark_eV": -3.6, "upper_mark_eV": -0.3}, "Zn 3d": {"electrons_per_atom": 9.9, "centre_eV": -7.33, "lower_mark_eV": -7.4, "upper_mark_eV": -7.3}, "Ga 4s": {"electrons_per_atom": 1.2, "centre_eV": -6.41, "lower_mark_eV": -6.8, "upper_mark_eV": -4.1}, "Ga 4p": {"electrons_per_atom": 2.6, "centre_eV": -1.87, "lower_mark_eV": -3.0, "upper_mark_eV": -0.7}}, "states_at_the_fermi_level_per_eV_per_atom": 0.73, "mean_states_per_eV_per_atom_in_ranges_from_the_fermi_level": {"−1.5 to 0 eV": 0.9, "−0.3 to 0 eV": 0.64, "0 to 0.3 eV": 0.89, "0 to 1.5 eV": 1.18}, "shares_at_the_fermi_level_percent": {"Y 4d": 82, "Ga 4p": 4, "the rest": 13}, "states_at_the_fermi_level_per_eV_per_atom_of_its_element": {"Y 4d": 0.82, "Zn 3d": 0.014, "Ga 4s": 0.032, "Ga 4p": 0.32}}, "structure": {"cell": {"a": 18.002, "b": 5.146, "c": 6.85, "beta": 108.27}, "sites": [["Y", "4i", 0.0911, 0, 0.4584], ["Y", "4i", 0.169, 0, 0.9837], ["Y", "4i", 0.3012, 0, 0.6738], ["Y", "4i", 0.4727, 0, 0.2171], ["Zn", "4i", 0.321, 0, 0.2788], ["Ga", "2a", 0, 0, 0]], "relaxed_in": "r²SCAN", "starting_structure": "a calculated one from the Alexandria database"}, "ground_state": {"method": "r²SCAN", "program": "our DFT code", "energy_above_hull_meV_per_atom": 56, "magnetic_order": "ferromagnetic", "kind_of_order_is_decided_in_this_method": false}, "notes_on_the_results": {"notes": ["Within 1.5 eV of the Fermi level the density of states, per eV and atom and averaged over about 0.1 eV, is highest (1.44) at +1.10 eV. Within 1.5 eV of the Fermi level it is lowest (0.62) at the lower end of that range.", "The remaining notes are on the crystal's structure and ground state.", "The magnetic order is undecided, since a rougher run with opposed spins, which are slight within the atomic spheres, ended near or below parallel spins and wasn't followed up. DFT often gives a metal weak moments that the real one lacks, so this one's may not be real."]}, "run_times": {"this_property": ["Our DFT code, r²SCAN single point with density of states (11 atoms, 294 k-points, 1,690-point k-mesh for the density of states, spin-polarised): 2.3 min on 16 vCPUs (AMD EPYC)."]}}